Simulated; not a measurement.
{"formula": "BaPb4Cl10", "space_group": "R-3m", "property": "relaxed structure and formation energy", "method": {"name": "r²SCAN+rVV10", "program": "dft"}, "notes": ["A learned potential took the relaxation's first steps, and DFT finished it. No distortion of lower symmetry was looked for, except any that an order of spins or orbitals brings, so the crystal may be unstable against one.", "The values with spin–orbit coupling rest on a further run, with no atom moved. All the others leave it out. In our tests on four compounds of Pb, formation energies lay 0.12 eV per atom below measured enthalpies on average without the coupling, and 0.03 below with it.", "The hull is built from a list of measured and predicted phases of these elements, in the same method. Most of those were relaxed by a learned potential and then loosely by DFT, which in a few left the potential's cell as it was.", "Without spin–orbit coupling, which lowers free atoms of Tl, Pb, Bi and Po, the cohesive energy is too high.", "A label such as Pb1 counts that element's sites, in the structure's order.", "The formation energy is relative to bcc Ba, fcc Pb and Cl₂ molecules.", "Our list of phases has no other structure of this formula, so none was compared.", "Without spin–orbit coupling, the gap in r²SCAN+rVV10 of a halide of Tl or Pb is typically about 10% too narrow.", "With spin–orbit coupling a gap in r²SCAN+rVV10 is usually too narrow, so it needn't be nearer the real one than the gap without."], "values": {"formation_energy_eV_per_atom": -1.743, "energy_above_hull_meV_per_atom": 34, "cohesive_energy_eV_per_atom": 3.59, "band_gap_eV": 3.98, "gap_is_direct": false, "least_direct_gap_eV": 4.17, "density_g_per_cm3": 5.06, "volume_Å3_per_atom": 28.9, "magnetic_order": "none", "formation_energy_with_spin_orbit_eV_per_atom": -1.654, "band_gap_with_spin_orbit_eV": 3.09, "least_direct_gap_with_spin_orbit_eV": 3.12, "dimensions_of_bonding": 3, "is_polar": false, "nearest_neighbours_Å": {"Pb–Cl": 2.97, "Ba–Cl": 3.1}, "neighbours": {"Ba": "8 Cl (6 at 3.10 and 2 at 3.20 Å) [BaCl₈ cube]", "Pb1 and Pb2": "8 Cl at 2.97 to 3.03 Å [PbCl₈ cube]", "Cl1": "3 Pb at 3.03 Å and 1 Ba at 3.20 Å", "Cl2, Cl3 and Cl5": "4 Pb at 2.97 to 3.03 Å", "Cl4": "1 Pb at 3.02 Å and 3 Ba at 3.10 Å"}, "lowest_mixture_of_other_formulas": [{"formula": "PbCl2", "space_group": "Pnma", "share_of_atoms": 0.8, "formation_energy_eV_per_atom": -1.464, "structure_is_from": "the Materials Project"}, {"formula": "BaCl2", "space_group": "Pnma", "share_of_atoms": 0.2, "formation_energy_eV_per_atom": -3.03, "structure_is_from": "the Materials Project"}], "energy_above_that_mixture_meV_per_atom": 34}, "structure": {"cell": {"a": 4.979, "c": 60.575}, "sites": [["Ba", "3a", 0, 0, 0], ["Pb", "6c", 0, 0, 0.1993], ["Pb", "6c", 0, 0, 0.4022], ["Cl", "6c", 0, 0, 0.0528], ["Cl", "6c", 0, 0, 0.1499], ["Cl", "6c", 0, 0, 0.2485], ["Cl", "6c", 0, 0, 0.3523], ["Cl", "6c", 0, 0, 0.4513]], "relaxed_in": "r²SCAN+rVV10", "before_relaxation": {"source": "a calculated one, made by putting other elements into a structure from the Materials Project or the Crystallography Open Database and relaxing it with the learned potential PET-OMat", "space_group": "R-3m", "cell": {"a": 5.052, "c": 61.691}, "sites": [["Ba", "3a", 0, 0, 0], ["Pb", "6c", 0, 0, 0.1994], ["Pb", "6c", 0, 0, 0.4025], ["Cl", "6c", 0, 0, 0.053], ["Cl", "6c", 0, 0, 0.1499], ["Cl", "6c", 0, 0, 0.2482], ["Cl", "6c", 0, 0, 0.3524], ["Cl", "6c", 0, 0, 0.4512]]}}, "notes_on_the_results": {"notes": ["Through its 8 Cl, Ba shares edges with 6 Ba and 6 Pb. Through its 8 Cl, Pb1 shares edges with 12 Pb. Through its 8 Cl, Pb2 shares edges with 3 Ba and 9 Pb.", "No moments survive from a start with parallel spins.", "The band gap is indirect, from the zone-boundary point k = (0, 0.5, 1) to a point near k = (0.23, 0, 0). The least direct gap lies at a point near k = (0.33, 0, 1.33). Here k is in the reciprocal axes of the conventional cell."], "on_the_method": {"known_error": "On compounds with a large volume per atom in our tests, it missed measured formation enthalpies by 0.06 eV per atom and volumes by 1.7% on average. Its competing phases and elements may have used any of our builds. Put on one zero, their energies agreed within 0.13 meV per atom in nine of ten, but about one magnetic run in fifty ended in another state."}}, "run_times": {"relaxation_and_ground_state": ["The learned potential PET-MAD, first guess at the structure, which DFT may not use (15 atoms): 10 s on 4 vCPUs (AMD EPYC).", "r²SCAN+rVV10 single point, 2 runs (15 atoms): 11 s (16 k-points) and 12 s (25 k-points, spin-polarised) on 4 vCPUs (Intel Xeon).", "r²SCAN+rVV10 relaxation, 2 runs (15 atoms): 10 s (25 k-points, 5 steps) and 11 s (121 k-points, 2 steps) on 16 vCPUs (Intel Xeon).", "r²SCAN+rVV10 single point with band energies, 2 runs (15 atoms, 25 k-points): 10 s (bands at 41 k-points) and 20 s (bands at 53 k-points) on 16 vCPUs.", "r²SCAN+rVV10+SOC single point with band energies, 2 runs (15 atoms, 16 k-points): 9 s (with a search for the band edges over many further k-points) and 11 s (bands at 9 k-points) on 16 vCPUs (Intel Xeon).", "Together these used 21 vCPU-minutes."]}}